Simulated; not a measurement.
{"formula": "ZrSnSe4", "space_group": "Cmc2_1", "property": "effective masses", "method": {"name": "r²SCAN+rVV10 without spin–orbit coupling or phonons, as the bare bands' conductivity masses, averaged over each edge's carriers at 300 K", "program": "The DFT code and BoltzTraP2 26.3.1", "known_error": "In our tests against HSE06 with spin–orbit coupling, r²SCAN's mean masses were 8% off for the electrons of 12 semiconductors and 13% off for the holes of nine, which were mostly too light."}, "notes": ["The layers lie in the ac plane.", "A carrier's mass is the harmonic mean over directions.", "The distance to the next band is the least at one k-point, among the states within 0.1 eV of the edge.", "Spin–orbit coupling on its heavy atoms can change the masses markedly.", "Coordinates of k are in the reciprocal axes of the conventional cell."], "caution": "Some of these results are doubtful; see the notes after them.", "structure": {"cell": {"a": 3.811, "b": 15.375, "c": 10.879}, "sites": [["Zr", "4a", 0, 0.1478, 0], ["Sn", "4a", 0, 0.2817, 0.2004], ["Se", "4a", 0, 0.1058, 0.7437], ["Se", "4a", 0, 0.2304, 0.4333], ["Se", "4a", 0, 0.4049, 0.6703], ["Se", "4a", 0, 0.4818, 0.4831]], "relaxed_in": "r²SCAN+rVV10", "starting_structure": "a calculated one from the Alexandria database"}, "values": {"electron_mass_mₑ": 0.61, "electron_masses_by_direction_mₑ": {"along a": 0.37, "along c": 0.84, "along b": 0.94}, "electron_mass_within_layers_mₑ": 0.52, "electron_density_of_states_mass_mₑ": 1.2, "effective_density_of_conduction_states_at_300_K_per_cm3": 3.2e+19, "conduction_bottom_at": "zone-boundary point k = (0, 0, 0.5)", "distance_to_the_next_conduction_band_eV": 0.0, "hole_mass_mₑ": 0.49, "hole_masses_by_direction_mₑ": {"along c": 0.23, "along b": 0.96, "along a": 1.3}, "hole_mass_within_layers_mₑ": 0.39, "hole_density_of_states_mass_mₑ": 0.74, "effective_density_of_valence_states_at_300_K_per_cm3": 1.6e+19, "valence_top_at": "zone-boundary point k = (0, 1, 0)", "distance_to_the_next_valence_band_eV": 0.62}, "ground_state": {"method": "r²SCAN+rVV10", "program": "dft", "energy_above_hull_meV_per_atom": 49, "magnetic_order": "none"}, "notes_on_the_results": {"notes": ["The conduction band comes within 0.02 eV of its bottom at the zone-boundary point k = (0, 1, 0) too.", "Two bands meet at the conduction bottom, to within 5 meV.", "HSE06 puts a band edge in another valley, so the masses may differ from these.", "The remaining notes are on the crystal's structure and ground state.", "At its size, the gap in r²SCAN+rVV10 is typically 20 to 40% too narrow, by our tests, and can be under half the real one."]}, "run_times": {"this_property": ["r²SCAN+rVV10 single point with band energies, 6 runs (12 atoms, 80 k-points): from 16 s (bands at 48 k-points) to 47 s (bands at 320 k-points) on 16 vCPUs (AMD EPYC), summing to 3.1 min.", "r²SCAN+rVV10 single point with band energies (12 atoms, 80 k-points, bands at 1 k-point): 20 s on 4 vCPUs (AMD EPYC).", "BoltzTraP2, band interpolation and Boltzmann transport (12 atoms, 4 bands, 615 irreducible k-points): 19 s on 4 vCPUs (AMD EPYC).", "Together these used 53 vCPU-minutes."]}}